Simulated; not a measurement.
{"formula": "Ba4Sr2Ca5", "space_group": "C2/m", "property": "Bader charges", "method": {"name": "r²SCAN, with Bader's analysis of the density", "program": "our DFT code", "known_error": "In our tests on over 100 crystals, our DFT code's and VASP's mean charges of an element differed by 0.01 e in the median, and by about 0.3 e at most, in perchlorates, where our DFT code's match a calculation with all the electrons."}, "notes": ["Sites are numbered by element in the order of the structure's list, and are given only where an element's atoms differ by 0.05 e or more.", "A Bader charge is not an oxidation state: in a salt it's usually smaller, and in an alloy it also counts how the atoms share the space.", "Our own script averages the atoms' charges, and gives any maximum of the density on a bond between two like atoms of a non-metal or metalloid to those atoms."], "caution": "Some of these results are doubtful; see the notes after them.", "values": {"mean_charges_e": null}, "structure": {"cell": {"a": 28.217, "b": 4.023, "c": 10.492, "beta": 93.61}, "sites": [["Ba", "4i", 0.2303, 0, 0.8178], ["Ba", "4i", 0.4539, 0, 0.6528], ["Sr", "4i", 0.0915, 0, 0.7105], ["Ca", "2a", 0, 0, 0], ["Ca", "4i", 0.3138, 0, 0.5274], ["Ca", "4i", 0.3719, 0, 0.9487]], "relaxed_in": "r²SCAN", "starting_structure": "a calculated one from the Alexandria database"}, "ground_state": {"method": "r²SCAN", "program": "our DFT code", "energy_above_hull_meV_per_atom": 90, "magnetic_order": "ferromagnetic", "kind_of_order_is_decided_in_this_method": false}, "notes_on_the_results": {"notes": ["A run for this analysis departs from the ground state's: a moment differs by 0.85 μB. So one of the two isn't converged, or they are in different states. For that reason its figures, which follow, don't count as the crystal's values.", "Bader charges, in e, as each element's mean: Ba +0.30, Sr +0.32 and Ca −0.37.", "Where an element's atoms differ, their charges by site are: Ca1 −0.18, Ca2 −0.36 and Ca3 −0.47.", "The atoms' regions have mean volumes, in Å³, of: Ba 52.8, Sr 46.0 and Ca 58.2.", "The remaining notes are on the crystal's structure and ground state.", "The magnetic order is undecided, since a rougher run with opposed spins, which are slight within the atomic spheres, ended near or below parallel spins and wasn't followed up. DFT often gives a metal weak moments that the real one lacks, so this one's may not be real."]}, "run_times": {"this_property": ["Our DFT code, r²SCAN single point with Bader charges, 2 runs (11 atoms, 192 k-points, spin-polarised): 11 to 30 min each on 16 vCPUs (Intel Xeon)."]}}